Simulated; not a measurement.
{"formula": "SnSe2", "space_group": "P6_3mc", "property": "lattice thermal conductivity", "of": {"temperature_K": 300}, "method": {"name": "the phonons' Boltzmann equation with three-phonon, four-phonon and isotope scattering, and wave-like tunnelling between branches, on forces from r²SCAN+rVV10", "program": "The DFT code, phono3py 4.13 and FourPhonon 1.3, with our own scripts for the force constants", "known_error": "In our test of r²SCAN+rVV10 near 300 K on 14 crystals of layers or chains, and none of molecules, it was typically a factor of 1.4 from the measured value, and mostly too high."}, "notes": ["The conductivity is a mean over directions, for the perfect lattice as it is at 0 K, whether or not that survives to this temperature.", "The force constants were fitted to the forces in 124 randomly displaced supercells, with Born charges found by perturbation theory with r²SCAN.", "Across weak bonds the value is the least sure: in three layered crystals, other random supercells moved it by 11 to 24%, and the ratio of the best direction to the worst by up to 37%.", "The strongest bonds set the cubic forces' share, which says little of a loosely held atom.", "The carriers' medians are weighted by the heat that each mode carries, and that of the free path needn't be the product of the other two. These medians follow whichever modes still carry the heat, so more scattering can raise them.", "The carriers' speed along a direction is only its part that way, and the figures that name no direction are of the mean.", "Branches are counted from the lowest at each wavevector.", "The phonons' mesh has 1,805 wavevectors, and a listed mode's share of the heat is that of all its equivalent wavevectors together. The modes nearest Γ also stand for the longer waves that the mesh misses, so their shares, and those of the lowest frequencies, depend on the mesh.", "Tunnelling between branches is in the conductivity, and is left out of the shares of the heat and of the medians.", "The grains' walls are taken to scatter every phonon. The values by axis within one grain have the bulk crystal's tunnelling.", "An element's sites are numbered in the order in which the structure lists them.", "Wavevectors q are in the reciprocal axes of the conventional cell.", "The values leave out spin–orbit coupling."], "caution": "The crystal's structure or ground state is in some doubt; see the notes after the results.", "structure": {"cell": {"a": 3.825, "c": 12.457}, "sites": [["Sn", "2b", "1/3", "2/3", 0], ["Se", "2a", 0, 0, 0.1267], ["Se", "2b", "1/3", "2/3", 0.3735]], "relaxed_in": "r²SCAN+rVV10", "starting_structure": "a calculated one from the Alexandria database"}, "values": {"conductivity_W_per_m_K": 7.0, "conductivity_by_axis_W_per_m_K": {"a": 9.7, "b": 9.7, "c": 1.5}, "isotopically_pure_conductivity_W_per_m_K": 7.1, "conductivity_in_100_nm_grains_W_per_m_K": 4.6, "conductivity_by_axis_within_one_100_nm_grain_W_per_m_K": {"a": 6.6, "b": 6.6, "c": 0.64}, "frequency_below_which_heat_is_carried_in_100_nm_grains_cm-1": {"50%": 67, "90%": 126}, "percent_of_heat_by_the_lowest_three_branches_in_100_nm_grains": 38, "lattice_thermal_diffusivity_mm2_per_s": 4.6, "isochoric_heat_capacity_MJ_per_m3_K": 1.51, "heat_carriers": {"median_free_path_nm": 33, "median_speed_km_per_s": 2.2, "median_lifetime_ps": 10, "percent_of_heat_capacity_that_carries_half_the_heat": 3.6}, "heat_carriers_along_the_best_direction": {"median_speed_km_per_s": 2.0, "median_lifetime_ps": 10, "percent_of_heat_capacity_that_carries_half_the_heat": 2.3}, "heat_carriers_along_the_worst_direction": {"median_speed_km_per_s": 1.2, "median_lifetime_ps": 73, "percent_of_heat_capacity_that_carries_half_the_heat": 0.1}, "frequency_below_which_heat_is_carried_cm-1": {"50%": 49, "90%": 110}, "percent_of_heat_by_frequency_cm-1": {"0 to 20": 11, "20 to 40": 28, "40 to 60": 19, "60 to 80": 14, "80 to 100": 13, "100 to 120": 7, "120 to 140": 2, "140 to 160": 2, "over 160": 3}, "percent_of_heat_by_branch": {"1": 12, "2": 12, "3": 24, "4": 12, "5": 18, "6": 14, "7 to 18": 8}, "modes_that_carry_the_most_heat": [{"branch": 3, "at": "q = (1/19, 0, 1/5)", "equivalent_wavevectors": 12, "frequency_cm-1": 24, "speed_km_per_s": 4.0, "lifetime_ps": 74, "percent_of_heat": 4.8}, {"branch": 3, "at": "q = (1/19, 0, 0)", "equivalent_wavevectors": 6, "frequency_cm-1": 23, "speed_km_per_s": 4.3, "lifetime_ps": 96, "percent_of_heat": 3.9}, {"branch": 2, "at": "q = (1/19, 0, 0)", "equivalent_wavevectors": 6, "frequency_cm-1": 14, "speed_km_per_s": 2.5, "lifetime_ps": 160, "percent_of_heat": 2.2}, {"branch": 2, "at": "q = (1/19, 0, 1/5)", "equivalent_wavevectors": 12, "frequency_cm-1": 15, "speed_km_per_s": 2.3, "lifetime_ps": 90, "percent_of_heat": 2.1}, {"branch": 1, "at": "q = (1/19, 0, 1/5)", "equivalent_wavevectors": 12, "frequency_cm-1": 12, "speed_km_per_s": 1.7, "lifetime_ps": 140, "percent_of_heat": 1.5}, {"branch": 5, "at": "q = (1/19, 0, 2/5)", "equivalent_wavevectors": 12, "frequency_cm-1": 28, "speed_km_per_s": 3.1, "lifetime_ps": 43, "percent_of_heat": 1.4}, {"branch": 3, "at": "q = (0, 0, 1/5)", "equivalent_wavevectors": 2, "frequency_cm-1": 12, "speed_km_per_s": 2.1, "lifetime_ps": 370, "percent_of_heat": 1.4}, {"branch": 5, "at": "q = (1/19, 1/19, 1/5)", "equivalent_wavevectors": 12, "frequency_cm-1": 40, "speed_km_per_s": 3.9, "lifetime_ps": 27, "percent_of_heat": 1.4}], "heat_capacity_weighted_anharmonic_linewidth_percent_of_frequency": 1.5, "cubic_forces_at_classical_thermal_displacements_percent_of_harmonic": 17, "four_phonon_percent_of_heat_carrying_phonons_scattering": 6, "tunnelling_percent_of_conductivity": 1}, "measured": ["Measured on SnSe2 (P-3m1): thermal conductivity 0.9 W/(m K) (single crystal, along c, 300 K, laser flash).", "Measured on SnSe2 (P-3m1): thermal conductivity 6.9 W/(m K) (single crystal, in the basal plane, 300 K, laser flash)."], "ground_state": {"method": "r²SCAN+rVV10", "program": "dft", "energy_above_hull_meV_per_atom": 0, "magnetic_order": "none"}, "notes_on_the_results": {"notes": ["The conductivity would be 7% higher without four-phonon scattering, and 4% lower in the relaxation-time approximation.", "Our own correction for the longest sound waves, which phono3py's mesh samples poorly, gives 7% of the conductivity.", "By the fitted force constants, the lowest optical mode at Γ is 23 cm⁻¹, moving the atoms mostly perpendicular to c, with 54% of its kinetic energy on Se (29% on Se1 and 25% on Se2) and 46% on Sn; and the lowest mode of the waves that double the cell, at A, is 16 cm⁻¹, moving the atoms mostly perpendicular to c, with 56% of its kinetic energy on Se (29% on Se1 and 27% on Se2) and 44% on Sn. Under 40 cm⁻¹ the fit can be off by tens of cm⁻¹, and can hide a weak instability.", "A separate calculation of its harmonic spectrum, by frozen waves, found no imaginary mode at its own wavevectors.", "The remaining notes are on the crystal's structure and ground state.", "At its size, the gap in r²SCAN+rVV10 is typically 20 to 40% too narrow, by our tests, and can be under half the real one."]}, "run_times": {"this_property": ["Drawing of randomly displaced supercells: 1 s on 4 vCPUs (AMD EPYC).", "r²SCAN+rVV10 single point, 98 runs: from 10 s (30 atoms, 10 k-points) to 22 s (30 atoms, 24 k-points) on 16 vCPUs (AMD EPYC), summing to 23 min.", "r²SCAN+rVV10 single point, 30 runs (18 atoms): from 19 s (18 k-points) to 29 s (20 k-points) on 4 vCPUs (AMD EPYC), summing to 12 min.", "r²SCAN DFPT permittivity and Born charges with their ground state (6 atoms, 192 k-points, 576-point k-mesh for the density and further k-points of its own for the field's response): 1.7 min on 4 vCPUs (AMD EPYC).", "phono3py and FourPhonon, phonon Boltzmann transport with three-phonon scattering and randomly sampled four-phonon processes, after a fit of force constants to given forces (6 atoms, 1,805 three-phonon q-points): 3.4 min on 16 vCPUs (AMD EPYC).", "Together these used 7.9 vCPU-hours."]}}